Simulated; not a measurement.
{"formula": "BaCaAlF7", "space_group": "P2/c", "property": "Bader charges", "method": {"name": "r²SCAN, with Bader's analysis of the density", "program": "our DFT code", "known_error": "In our tests on over 100 crystals, our DFT code's and VASP's mean charges of an element differed by 0.01 e in the median, and by about 0.3 e at most, in perchlorates, where our DFT code's match a calculation with all the electrons."}, "notes": ["Sites are numbered by element in the order of the structure's list, and are given only where an element's atoms differ by 0.05 e or more.", "A Bader charge is not an oxidation state: in a salt it's usually smaller, and in an alloy it also counts how the atoms share the space.", "Our own script averages the atoms' charges, and gives any maximum of the density on a bond between two like atoms of a non-metal or metalloid to those atoms.", "The remaining notes are on the crystal's structure and ground state.", "The gap of a halide in r²SCAN is typically 25 to 35% too narrow, by our tests."], "values": {"mean_charges_e": {"Ba": 1.76, "Ca": 1.7, "Al": 2.63, "F": -0.87}, "charges_of_unlike_sites_e": {"F1": -0.88, "F2": -0.87, "F3": -0.83, "F4": -0.88, "F5": -0.88, "F6": -0.88, "F7": -0.88}, "mean_basin_volumes_Å3": {"Ba": 23.4, "Ca": 11.3, "Al": 3.0, "F": 13.9}}, "structure": {"cell": {"a": 5.349, "b": 5.366, "c": 19.323, "beta": 103.73}, "sites": [["Ba", "4g", 0.1822, 0.2389, 0.4325], ["Ca", "2e", 0, 0.6784, 0.25], ["Ca", "2f", 0.5, 0.2051, 0.25], ["Al", "4g", 0.3183, 0.226, 0.6195], ["F", "4g", 0.0041, 0.282, 0.5606], ["F", "4g", 0.1581, 0.0304, 0.6756], ["F", "4g", 0.224, 0.3612, 0.3079], ["F", "4g", 0.2619, 0.4848, 0.674], ["F", "4g", 0.3398, 0.0464, 0.0658], ["F", "4g", 0.3838, 0.8604, 0.3188], ["F", "4g", 0.4639, 0.4076, 0.5641]], "relaxed_in": "r²SCAN", "starting_structure": "a measured one from the Crystallography Open Database"}, "ground_state": {"method": "r²SCAN", "program": "our DFT code", "energy_above_hull_meV_per_atom": 0, "magnetic_order": "none"}, "run_times": {"this_property": ["Our DFT code, r²SCAN single point with Bader charges (40 atoms, 72 k-points): 22 s on 16 vCPUs (AMD EPYC)."]}}